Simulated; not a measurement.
{"formula": "Mg9In2Bi", "space_group": "P4/mmm", "property": "optical response and colour of a metal", "method": {"name": "r²SCAN", "program": "dft", "known_error": "In our tests on 21 metals, its reflectance near 633 nm missed the measured one by 4 percentage points in the median, but by 19 to 28 in copper, TiN and AuAl₂, and in an earlier test by 38 in VN."}, "notes": ["The spectrum is that of independent particles, without local fields or spin–orbit coupling. The free electrons' damping isn't calculated, but taken as 0.1 eV. The transitions between bands are smeared by 0.1 eV, and their lifetimes, which would smooth peaks and dips, are left out.", "A reflectance is a flat surface's at normal incidence, and the colour is that of its mirror reflection in daylight. They and ε are means over polarisations. The film is free-standing and has that mean ε, and the sunlight is AM1.5G. The sphere is far smaller than the wavelength, and a value for a range is a mean over photon energy.", "The lowest plasmon is taken as the first energy at which ε₁ rises through zero with an ε₂ under 2, or under 5 if that zero is sharp. The strongest peak of energy loss can lie far higher. Over 8 eV ε₁ often grazes zero, so the plasmon can be many eV wide, and another zero could have counted. Its energy hasn't been tested against measurement."], "values": {"unscreened_plasma_energy_of_free_electrons_eV": 6.65, "least_unscreened_plasma_energy_over_polarisations_eV": 5.99, "polarisation_of_plasmon_and_onset": "across c", "lowest_plasmon_eV": 11.78, "interband_onset_eV": null, "reflectance_percent": {"450 nm": 78, "550 nm": 78, "633 nm": 77, "650 nm": 77}, "permittivity_at_633_nm": {"ε1": -25, "ε2": 26}, "interband_ε2": {"0.5 eV": 65, "0.75 eV": 32, "1 eV": 37, "1.25 eV": 39, "1.5 eV": 40, "2 eV": 24, "3 eV": 8.3, "5 eV": 1.7}, "plasmonic_quality_−ε1/ε2_at_633_nm": 0.95, "colour_CIELAB": {"L*": 91, "a*": -1, "b*": 0, "C*": 1}, "sunlight_absorbed_by_an_opaque_piece_percent": 22, "daylight_through_a_10_nm_film_percent": 16, "width_of_hyperbolic_range_eV": 0.0, "absorption_of_a_small_sphere_in_water_um2_per_um3": {"400 to 700 nm": 8.7, "700 to 1350 nm": 2.8}, "mean_interband_ε2_from_800_to_2500_nm": 39}, "structure": {"cell": {"a": 4.492, "c": 13.557}, "sites": [["Mg", "1a", 0, 0, 0], ["Mg", "2e", 0, 0.5, 0.5], ["Mg", "2g", 0, 0, 0.3376], ["Mg", "4i", 0, 0.5, 0.177], ["In", "2h", 0.5, 0.5, 0.3378], ["Bi", "1c", 0.5, 0.5, 0]], "relaxed_in": "r²SCAN", "starting_structure": "a calculated one from the Alexandria database"}, "ground_state": {"method": "r²SCAN", "program": "dft", "energy_above_hull_meV_per_atom": 29, "magnetic_order": "none"}, "notes_on_the_results": {"notes": ["The free electrons' plasma energy is 6.65 eV (7.0 across c and 6.0 along c). The plasmon is given for light polarised across c, where the crystal conducts best. With the transitions between bands, the lowest plasmon lies at 11.78 eV, where that polarisation's ε₁ rises through zero and ε₂, with the free electrons' part, is 0.13.", "Up to 8 eV, the mean ε₂ of the transitions between bands has a local peak of 44 at 1.2 eV. For light polarised across c, the ε₂ of the transitions between bands is already over 1 at 0.3 eV, the lowest energy that is looked at, so no onset is given. A clear window, in which it stays under 1 just above the plasmon, is looked for only where the plasmon lies under 5 eV.", "At 633 nm, depending on the polarisation, it reflects 76% across c and 80% along c, a contrast of 3 points by the unrounded values.", "The absorption of a small sphere of it in water has no strong, clear peak between 0.5 and 5 eV, but rises to 138 μm² per μm³ by 5 eV. The sphere's plasmon needs ε₁ near −3.5 and a small ε₂."]}, "run_times": {"this_property": ["r²SCAN single point with independent-particle optics (12 atoms, 256 k-points, 77 empty bands, k·p interpolation between the k-points): 29 min on 4 vCPUs (AMD EPYC)."]}}